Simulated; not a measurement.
{"formula": "BaAg2F6", "space_group": "C2/c", "property": "refractive index and optical absorption", "method": {"name": "r²SCAN by independent particles, moved to HSE06's gap, without excitons, local fields, phonons or spin–orbit coupling", "program": "dft", "known_error": "We have no test on magnets, and in our tests on 54 other crystals with direct gaps over 1.2 eV, it missed the refractive index measured below the gap by 3% on average."}, "notes": ["The onsets share the error of HSE06's gap. We have no test on such magnets, and in our tests on 44 magnetic insulators of 3d metals HSE06 missed the measured gap by 0.7 eV on average.", "The remaining notes are on the crystal's structure and ground state.", "r²SCAN can choose the wrong magnetic order, or give one to a crystal that really has none."], "caution": "Some of these results are doubtful; see the notes after them.", "values": {"refractive_index_at_long_wavelengths": 1.64, "electronic_permittivity": 2.69, "refractive_index_at_589_nm": 1.71, "refractive_index_at_589_nm_by_polarisation": {"along b": 1.59, "along a": 1.72, "perpendicular to the ab plane": 1.83}, "birefringence_at_long_wavelengths": 0.176, "birefringence_at_589_nm": 0.242, "abbe_number": 7.4, "onset_of_direct_absorption_at_1_per_μm_eV": 3.11, "onset_above_band_gap_eV": 0.05, "onset_of_direct_absorption_at_10_per_μm_eV": 3.11, "direct_absorption_at_589_nm_per_μm": 0, "efficiency_of_an_ideal_solar_cell_0.5_μm_thick_by_direct_absorption_percent": 1.8}, "structure": {"cell": {"a": 13.022, "b": 8.382, "c": 6.137, "beta": 98.61}, "sites": [["Ag", "8f", 0.2295, 0.1507, 0.2666], ["Ba", "4e", 0, 0.7999, 0.25], ["F", "8f", 0.0983, 0.0521, 0.0907], ["F", "8f", 0.148, 0.2557, 0.5079], ["F", "8f", 0.1689, 0.3824, 0.9582]], "relaxed_in": "r²SCAN", "starting_structure": "a calculated one from the Alexandria database"}, "ground_state": {"method": "r²SCAN", "program": "dft", "energy_above_hull_meV_per_atom": 83, "magnetic_order": "antiferromagnetic"}, "notes_on_the_results": {"notes": ["Every transition is moved up by 1.76 eV, which makes the least direct gap 3.11 eV, as in HSE06. The band gap in HSE06 is 3.06 eV, and without phonons nothing is absorbed between the two.", "The transition across r²SCAN's least direct gap, at Γ, is weak: its Kane energy 2|p|²/m is 0.10 eV, as a mean over polarisations. That is summed over the 2 transitions within about 0.03 eV of the lowest. The first transition at that point whose mean Kane energy is 1 eV or more lies 2.72 eV higher. But absorption is strong just above that gap, so the transition across the least direct gap doesn't describe the edge.", "Up to 10 eV, the mean ε₂, smoothed by 0.1 eV, has peaks of 3.7 at 3.2 eV, 0.36 at 3.8 eV, 0.42 at 4.7 eV and 4.4 at 5.9 eV.", "Sunlight (AM1.5G) offers 1.5 mA/cm² above the band gap of 3.06 eV, of which a film 500 nm thick on a mirror, with no reflection at its front, absorbs 0.7. With only the radiative loss of a perfect absorber with that gap, a film's efficiency would be 1.8%. That is as uncertain as the absorption near the edge.", "The shift exceeds the gap that it corrects, so the strength of the absorption near the edge is uncertain. Where that absorption is strong, the index is uncertain too, even at long wavelengths. In a magnet one shift for all transitions is crude, and those within an ion's own shell, which colour many such crystals, are missing.", "The remaining notes are on the crystal's structure and ground state.", "Without a U, the gap in r²SCAN of a compound with moments on an open d shell can be several times too narrow."]}, "run_times": {"this_property": ["HSE06 single point with band energies (18 atoms, 36 k-points, bands at 6 k-points, spin-polarised): 94 s on 16 vCPUs (AMD EPYC).", "r²SCAN single point with independent-particle optics (18 atoms, 120 k-points, 60-point k-mesh for the optics, 166 bands, k·p interpolation between the k-points, spin-polarised): 72 s on 16 vCPUs (AMD EPYC).", "r²SCAN single point with independent-particle optics (18 atoms, 120 k-points, 1 k-point for the optics, 35 empty bands, spin-polarised): 70 s on 16 vCPUs (AMD EPYC).", "Together these used 63 vCPU-minutes."]}}